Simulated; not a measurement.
{"formula": "Y5Cu2Sn", "space_group": "I4/mcm", "property": "electric field gradients and quadrupole couplings", "method": {"name": "r²SCAN", "program": "dft", "known_error": "These runs use the DFT code's usual PAW data, as the ground state did."}, "notes": ["The gradients are for atoms at rest. Vzz is the tensor's principal value of largest size. A coupling is the size of eQVzz/h, for the isotope's tabulated quadrupole moment Q (Stone, IAEA, INDC(NDS)-0833, 2021). A site's number counts its element's sites in the structure's order.", "Spin–orbit coupling is left out, which can move the gradients at and beside Sn. In our tests it moved some heavy elements' by next to nothing, and Bi's in Bi₂Se₃ by over half.", "The gradients are those of the magnetic state, whose order, uneven filling of the orbitals or slight distortion can give a site a gradient or an asymmetry that the structure's symmetry forbids. Where it makes a site's atoms differ, the largest is given. An NQR line leaves out the hyperfine field of that order, which would split it."], "caution": "Some of these results are doubtful; see the notes after them.", "values": {"sites": {"Y1": {"Vzz_1e21_V_per_m2": 1.49, "asymmetry": 0.0}, "Y2": {"Vzz_1e21_V_per_m2": 1.39, "asymmetry": 0.79}, "Cu": {"Vzz_1e21_V_per_m2": -2.74, "asymmetry": 0.7, "Vzz_axis": "at right angles to c (towards a neighbouring Cu)", "isotope": "63Cu", "quadrupole_coupling_size_MHz": 14.6, "highest_NQR_line_MHz": 7.86}, "Sn": {"Vzz_1e21_V_per_m2": -3.78, "asymmetry": 0.0}}}, "structure": {"cell": {"a": 7.874, "c": 13.143}, "sites": [["Y", "4c", 0, 0, 0], ["Y", "16l", 0.1579, 0.6579, 0.1413], ["Cu", "8h", 0.3728, 0.8728, 0], ["Sn", "4a", 0, 0, 0.25]], "relaxed_in": "r²SCAN", "starting_structure": "a calculated one from the Alexandria database"}, "ground_state": {"method": "r²SCAN", "program": "dft", "energy_above_hull_meV_per_atom": 23, "magnetic_order": "antiferromagnetic"}, "notes_on_the_results": {"notes": ["By Löwdin's projections in the DFT code, Cu's d orbitals hold 9.67 electrons, and dxy + dx²−y² − (dxz + dyz)/2 − dz² is 0.00, with z along the axis of Vzz. These counts move charge from anions to cations, so they compare only between sites with like neighbours, and to about 0.03 electron. A positive imbalance makes Vzz more positive, but uneven p orbitals, which aren't counted, often outweigh it.", "At Y1, Y2 and Sn, a coarser mesh of k-points may change the gradient by up to a quarter, or by 0.04 × 10²¹ V/m² where it is small.", "The remaining notes are on the crystal's structure and ground state.", "DFT often gives a metal weak moments that the real one lacks, so this one's may not be real."]}, "run_times": {"this_property": ["r²SCAN single point with electric field gradients (32 atoms, 128 k-points, spin-polarised): 4.9 min on 16 vCPUs (Intel Xeon).", "r²SCAN single point with electric field gradients on a coarser k-mesh as a check (32 atoms, 64 k-points, spin-polarised): 3.2 min on 16 vCPUs (Intel Xeon).", "r²SCAN single point, 2 runs (32 atoms, 128 k-points, spin-polarised): 3.5 to 4.6 min each on 16 vCPUs (Intel Xeon).", "Together these used 4.3 vCPU-hours."]}}